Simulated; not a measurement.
{"formula": "Ba4SrO5", "space_group": "I4/m", "property": "point defect", "of": {"defect": "Li on Sr's site"}, "method": {"name": "DD-RSH-CAM supercell at one k-point, with the atoms held where r²SCAN left them after a search in PBEsol, and corrected for its size", "program": "VASP 6.6.1, with our DFT code for the band gap and the permittivities, and pydefect 0.10.1 for the correction", "known_error": "Four deep acceptors' levels were 0.4 to 1.2 eV deeper than measured."}, "notes": ["Charges from +3 to −1 were calculated, in a supercell of 50 atoms whose images lie 10.2 Å apart. There, at one mean-value k-point, away from Γ, VASP relaxed 13 defect structures with PBEsol, and then, with r²SCAN, the best at each charge that the defect held. A relaxation stops, often at its first step in the second functional, once it is predicted to gain under 4 meV more in the first or 8 meV in the second, and that gain is counted. One that runs out of steps may have up to 50 meV left. The size correction (after Kumagai and Oba) uses a static permittivity of 44 to 67 by axis.", "VASP then ran DD-RSH-CAM on four of the defect's structures and on the perfect cell, with the atoms held. Those are the states that were stable in r²SCAN or might become so, and the hybrid hasn't tested any other charge. The valence-band top is the perfect cell's highest level, moved by r²SCAN's step from its k-point to the true top, and the gap of 4.8 eV is DD-RSH-CAM's by our DFT code. DD-RSH-CAM's share of exact exchange falls from 100% at short range to 26% at long range, which is the inverse of the crystal's electronic permittivity, and is half way between at 0.4 Å.", "In our tests on nine oxides of Zn, Cd or main-group metals, DD-RSH-CAM's gap was always wider than the measured one, by 0.7 eV on average. So this gap may be too wide, and levels may lie nearer one edge or both than is given.", "The remaining notes are on the crystal's structure and ground state.", "The gap in r²SCAN is typically 20 to 30% too narrow, by our tests."], "caution": "Some of these results are doubtful; see the notes after them.", "values": {"host_band_gap_eV": 4.8, "stable_charges": [1, -1], "transition_levels": [{"charges": "+1/-1", "above_valence_band_eV": 1.59, "below_conduction_band_eV": 3.21}]}, "structure": {"cell": {"a": 8.648, "c": 5.472}, "sites": [["Ba", "8h", 0.2024, 0.3985, 0], ["Sr", "2a", 0, 0, 0], ["O", "2b", 0, 0, 0.5], ["O", "8h", 0.0953, 0.7137, 0]], "relaxed_in": "r²SCAN", "starting_structure": "a calculated one from the Alexandria database"}, "ground_state": {"method": "r²SCAN", "program": "our DFT code", "energy_above_hull_meV_per_atom": 15, "magnetic_order": "none"}, "notes_on_the_results": {"notes": ["As the Fermi level rises through the gap, the defect's charge goes from +1 to −1. (+1/−1) lies 1.59 eV above the valence-band top and 3.21 eV below the conduction-band bottom. It takes more than one electron at once (negative U), and there the charge 0 lies 0.39 eV higher.", "Counting from the valence-band top, the study from r²SCAN's energies, in HSE06's gap of 3.5 eV, has (+1/−1) at 0.59 eV. That puts (+1/−1) 2.90 eV below HSE06's conduction-band bottom.", "At a charge of −1, it has 2 O at 1.95 Å, where Sr had 6 O at 2.61 to 2.74 Å (of which 4 O are now 3.04 to 3.60 Å away), and lies 0.9 Å off the site. At a charge of +1, it has 3 O at 2.01 to 2.15 Å, where Sr had 6 O at 2.61 to 2.74 Å (of which 3 O are now 3.17 to 3.38 Å away), and lies 0.7 Å off the site, and one O atom has moved 2.6 Å off its site.", "At a charge of +1, DD-RSH-CAM leaves a force of 1.2 eV/Å, net of any in the perfect cell, on an atom, so that state might gain up to some tenths of an eV by relaxing.", "Places off the site weren't searched at a charge of −1, and so small an ion may lie lower at one. This Li has no valence electron left to give once the defect's charge is −1, so at +1 the further holes are on the host's atoms, some of which may have formed a new bond. Only the nearest neighbours are listed, so longer bonds may be left out."]}, "run_times": {"this_property": ["Our DFT code, r²SCAN DFPT permittivity and Born charges with their ground state (10 atoms, 96 k-points, further k-points of its own for the field's response): 9 s on 16 vCPUs (AMD EPYC).", "Our DFT code, RPA@r²SCAN dielectric matrix at one q-point with its ground state (10 atoms, 3 k-points, 854 empty bands, 150 eV screening cutoff): 15 s on 16 vCPUs (AMD EPYC).", "Our DFT code, DD-RSH-CAM single point (10 atoms, 45 k-points): 50 s on 16 vCPUs (AMD EPYC).", "Our DFT code, DD-RSH-CAM's screened stand-in single point with band energies (10 atoms, 45 k-points, bands at 2 k-points): 54 s on 16 vCPUs (AMD EPYC).", "Our DFT code, r²SCAN single point (10 atoms, 45 k-points): 5 s on 4 vCPUs (AMD EPYC).", "Our DFT code, HSE06 single point with band energies (10 atoms, 45 k-points, bands at 2 k-points): 31 s on 16 vCPUs (AMD EPYC).", "Our DFT code, r²SCAN single point with band energies (10 atoms, 6×6×6 k-mesh, bands at 4 k-points): 8 s on 4 vCPUs (AMD EPYC).", "Our DFT code, r²SCAN DFPT Γ-point phonons, permittivity and Born charges with their ground state (10 atoms, 96 k-points, further k-points of its own for the field's response): 28 s on 16 vCPUs (AMD EPYC).", "pydefect, finite-size charge corrections, 23 runs: 2 to 4 s each on 4 vCPUs (AMD EPYC), summing to 71 s.", "Its runs, timed or not, include those on the perfect crystal, and the semilocal search for the defect's structures."]}}